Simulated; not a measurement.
{"subject": "a clean grain boundary", "material": "Ta (bcc)", "boundary": "Σ7 (321)[-111] symmetric tilt boundary", "method": "Plane-wave PAW DFT in our DFT code, at 0 K, without vibrations or spin–orbit coupling. The cell is a periodic bicrystal of 28 atoms, with two equivalent boundaries about 12 Å apart. r²SCAN relaxed its atoms (to 0.01 eV/Å, from a shaken start in place of the program's test for saddles) and its third vector, with the other two held at r²SCAN's bulk lattice. The boundary's energy is the bicrystal's excess over the perfect crystal, on the same k-points in the plane. The work of separation is the energy to part one boundary into two faces in the same repeat, so it has no plastic work and no larger reconstruction. The faces are as the cut leaves them, and may keep part of the boundary. r²SCAN relaxed the faces on a coarser mesh, and their energy is on the bicrystal's. The values in PBEsol and RPBE are single points on r²SCAN's structures, scaled evenly to each method's own bulk volume. The bicrystal's mesh has 156 k-points, a Gaussian smearing of 0.15 eV is extrapolated to none, and the smooth cutoff's middle is 450 eV in r²SCAN, 450 eV in PBEsol and 450 eV in RPBE. The search for lower electronic states was on for these energies.", "search": "Potentials only proposed the structures. 2,193 trials, many with annealing, varied the grains' slide and the boundary's number of atoms, in repeats of up to 4 coincidence cells. Most ran on the learned potential NEP89, and the learned potential PET-MAD ranked the best. The first two searches, which were independent, ended on the same energy. r²SCAN relaxed 4 candidates, and this is the lowest that ended soundly, or the simplest within 0.003 J/m² plus 0.7% of it. The cut is the weakest that the potential found among 12 flat and wavy ones.", "lab_check": "This sort missed its lab check, of clean boundaries in metals. The median of three of our higher-energy boundaries stood for a polycrystal. The energies were measured hot, and ours are at 0 K. Works of separation are unchecked.", "our_tests": "These are of samples from all our crystals. Of 62 boundaries searched again, about three times as long and from other seeds, 4 fell by 3 to 5% in energy and no other by over 1%. In 30, grains 1.7 times as thick changed the energy by 1.3% on average (at most 6.5%), and the excess volume by 0.03 Å (10% of its mean). Relaxing 13 again, with no symmetry and the program's own tolerances and test for saddles, left 12 within 0.5%, while one grain of the other transformed. On six, VASP's r²SCAN was within 3% of our DFT code's in the work of separation, and in the energy within 4%, or 0.003 J/m² for a twin of 0.02.", "geometry": {"relation": "The upper grain is the lower one turned by 180° about the boundary's normal.", "disorientation_deg": 38.2, "lower_grain's_directions": {"x": "[-111]", "y": "[1-45]"}, "r²SCAN_lattice_constants_A": [3.305, 3.305, 3.305], "in_series": ["symmetric tilt about [-111], at 38.2° (the tilt angle, which is 0° on (110))", "symmetric tilt about [11-2], at 135.6° (the tilt angle, which is 0° on (1-10))"]}, "boundary_energy_J_m2": {"r²SCAN": 1.229, "PBEsol": 1.263, "RPBE": 1.148}, "work_of_separation_J_m2": {"r²SCAN": 4.46, "PBEsol": 4.51, "RPBE": 3.81}, "agreement": "The methods agree on the sign of the boundary's energy, and span 9% of r²SCAN's value. The methods agree on the sign of the work of separation, and span 16% of r²SCAN's value.", "r²SCAN_form": {"about": "A bond joins atoms within 3.99 Å. An atom is disturbed if its nearest shells, of twelve or more atoms, lie, as a root mean square, over a tenth of the shortest bond from their places in either grain. A hole's radius is the distance from its middle to the nearest nucleus. Counts are for one boundary.", "excess_volume_A3_per_A2": 0.09, "repeat_in_coincidence_cells": 1, "repeat's_area_A2": 20.4, "the_boundary's_plane_is": "no mirror or glide plane", "disturbed_atoms_per_nm2": 29.4, "net_bonds_missing_per_nm2": 0.0, "bonds_cut_in_separation_per_nm2": 58.7, "shortest_distances_A": {"bicrystal": {"Ta–Ta": 2.64}, "bulk": {"Ta–Ta": 2.86}}, "roomiest_hole's_radius_A": {"bicrystal": 2.05, "bulk": 1.85}}, "r²SCAN_sites": {"about": "The 10 most disturbed of the boundary's unlike sites, and then the bulk's.", "columns": ["element", "height_over_the_boundary_A", "in_each_repeat", "bonds", "shortest_bond_A", "mean_bond_A", "voronoi_volume_A3", "bader_charge_e"], "rows": [["Ta", 0.26, 1, 13, 2.64, 3.01, 17.3, -0.18], ["Ta", 0.47, 1, 15, 2.75, 3.19, 19.9, 0.12], ["Ta", 1.72, 1, 14, 2.73, 3.07, 18.2, 0.01], ["Ta", -2.14, 1, 13, 2.67, 3.0, 17.5, -0.1], ["Ta", -1.07, 1, 14, 2.79, 3.08, 18.0, -0.05], ["Ta", -2.56, 1, 15, 2.8, 3.17, 19.3, 0.09], ["Ta", 2.7, 1, 14, 2.64, 3.07, 18.0, -0.03], ["Ta", -3.7, 1, 14, 2.8, 3.04, 17.9, 0.04], ["Ta", -4.64, 1, 14, 2.67, 3.06, 17.9, -0.01], ["Ta", 3.42, 1, 14, 2.73, 3.08, 18.3, 0.0], ["Ta", "bulk", null, 14, 2.86, 3.05, 18.0, 0.0]]}, "r²SCAN_other_forms": [{"repeat_in_coincidence_cells": 2, "boundary_energy_J_m2": 1.282, "excess_volume_A3_per_A2": 0.09}], "r²SCAN_structure": {"about": "The relaxed bicrystal, in Cartesian Å. One boundary lies at z = 12.46, and the other at about 0.", "cell": [[2.862, 0.0, 0.0], [-0.954, 7.139, 0.0], [0.0, 0.0, 24.916]], "atoms": ["Ta -0.51 6.14 0.26", "Ta 2.26 1.54 0.47", "Ta 1.09 3.95 1.72", "Ta 0.39 6.62 2.70", "Ta 0.26 1.98 3.42", "Ta 2.22 4.49 4.37", "Ta 1.25 7.08 5.25", "Ta 1.22 2.52 6.10", "Ta 0.32 5.03 7.05", "Ta 0.24 0.43 7.82", "Ta 2.21 3.03 8.75", "Ta 1.34 5.49 9.89", "Ta 1.11 0.85 10.31", "Ta 0.31 3.34 11.39", "Ta 2.42 1.00 12.72", "Ta -0.35 5.60 12.93", "Ta 0.81 3.19 14.18", "Ta 1.52 0.52 15.16", "Ta 1.65 5.15 15.88", "Ta -0.31 2.65 16.82", "Ta 0.65 0.06 17.71", "Ta 0.69 4.62 18.56", "Ta 1.59 2.11 19.51", "Ta 1.67 6.71 20.28", "Ta -0.30 4.11 21.21", "Ta 0.57 1.65 22.35", "Ta 0.80 6.29 22.77", "Ta 1.59 3.80 23.85"]}, "notes_on_the_results": {"doubts": ["In r²SCAN the cleaved cell is spin-polarised."]}, "run_times": ["search for the boundary's low forms, on the learned potential NEP89 (in LAMMPS) and the learned potential PET-MAD, 2 runs: 408 to 531 s each on 16 vCPUs (AMD EPYC).", "r²SCAN relaxation of the bulk, in our DFT code (1 atoms): 16 s on 16 vCPUs (AMD EPYC).", "r²SCAN relaxation of one form of the boundary, with single points of it and of the perfect crystal, in our DFT code, 3 runs (28 to 30 atoms): 294 to 393 s each on 8 vCPUs (AMD EPYC).", "r²SCAN relaxation of one form of the boundary, with single points of it and of the perfect crystal, in our DFT code (58 atoms): 245 s on 16 vCPUs (AMD EPYC).", "search for the boundary's lowest vacancy and self-interstitial, on the search's potentials (112 atoms): 37 s on 16 vCPUs (Intel Xeon).", "r²SCAN relaxation of the boundary's supercell, in our DFT code, 2 runs (112 atoms): 192 to 309 s each on 16 vCPUs (AMD EPYC).", "search for the weakest cut, on the learned potential PET-MAD (28 atoms): 35 s on 16 vCPUs (AMD EPYC).", "r²SCAN relaxation and single point of the cleaved cell, in our DFT code (28 atoms): 553 s on 16 vCPUs (AMD EPYC).", "r²SCAN single points of the bicrystal and the perfect crystal, in our DFT code, 2 runs (28 to 58 atoms): 255 to 1,158 s each on 16 vCPUs (AMD EPYC).", "PBEsol relaxation of the bulk, in our DFT code (1 atoms): 15 s on 16 vCPUs (AMD EPYC).", "PBEsol single points of the bicrystal and the perfect crystal, in our DFT code (28 atoms): 324 s on 8 vCPUs (AMD EPYC).", "PBEsol single point of the cleaved cell, in our DFT code (28 atoms): 129 s on 16 vCPUs (AMD EPYC).", "RPBE relaxation of the bulk, in our DFT code (1 atoms): 19 s on 16 vCPUs (AMD EPYC).", "RPBE single points of the bicrystal and the perfect crystal, in our DFT code (28 atoms): 417 s on 8 vCPUs (AMD EPYC).", "RPBE single point of the cleaved cell, in our DFT code (28 atoms): 261 s on 16 vCPUs (AMD EPYC)."]}